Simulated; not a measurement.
{"material": "amorphous Ta₆₉Te₃₁ oxide", "family": "optical oxide films and glasses", "design": {"base": "Ta", "second": "Te", "second_percent": 31, "third": null, "third_percent": 0, "fourth": null, "fourth_percent": 0}, "nominal_atomic_percent": {"O": 70.1, "Ta": 20.63, "Te": 9.27}, "method": "One cell of this glass, which learned potentials quenched from the melt and DFT then relaxed. One cell's values scatter about the glass's. Springs kept the hot anions from pairing. So fast a quench leaves more disorder than a real glass has, and the composition may really crystallise or unmix. VASP then calculated the cells in r²SCAN+rVV10 at one k-point, without spin. A cell counts as relaxed if no force is over 0.15 eV/Å. A learned potential proposes how the ions follow a strain or a field, and directions in which it slides are pinned. That can leave one cell's modulus a fifth too high. The moduli are Voigt's averages, an upper bound. Neighbours are counted within 1.32 times the cation's usual distance to its three nearest anions, and their means are over the cations. The mean bond length averages each kind of bond's median. The formation energy is from the elements' crystals and molecules, whose runs had their own cutoff and k-meshes, with no correction. The electrons' responses are plain r²SCAN's. The spectrum is of independent electrons on a finer mesh, with the empty bands raised by HSE06's shift. Tauc's line is fitted where α is 30,000 to 200,000 per cm, and no gap is given where it ends well below the cells' lowest transitions. The index is at 633 nm, from ε∞ in a finite field, with that spectrum's dispersion.", "check_against_measurements": {"summary": "Against measurements on dense films and bulk glasses of oxides and oxynitrides, this method's mean error, and its root-mean-square error in a change, were: density 1% low and 5% (45 cases); Young's modulus 18% low and 21% (29 cases); index 1% high and 3% (34 cases); dielectric constant κ 3% low and 37% (76 cases); Tauc gap 13% low and 23% (31 cases, and 1 with no value). Over amorphous materials of all sorts, they were 1% high and 2% for 50 bond lengths, and 1% high and 13% for 53 coordination numbers. No formation energy or thermal conductivity was compared.", "properties": {"density": {"bar": "met", "least_change_taken_as_resolved": "12%"}, "Young's modulus": {"bar": "missed, with an error in a change of 21% (23% among films), against a bar of 11% and 64% for predicting no change", "least_change_taken_as_resolved": "26%"}, "refractive index": {"bar": "missed, with an error in a change of 4.1% among films, against a bar of 3.5% and 19% for predicting no change", "least_change_taken_as_resolved": "7%"}, "dielectric constant κ": {"bar": "missed, with an error in a change of 37% (45% among films), against a bar of 15% and 90% for predicting no change", "least_change_taken_as_resolved": "57%"}, "Tauc gap": {"bar": "missed, with an error in a change of 23%, against a bar of 9% and 39% for predicting no change", "least_change_taken_as_resolved": "26%"}, "mean bond length": {"bar": "missed, with an error in a change of 2.7% among films, against a bar of 2% and 22% for predicting no change", "least_change_taken_as_resolved": "4%"}, "mean coordination number": {"bar": "missed, with an error in a change of 13% (15% among films), against a bar of 10% and 69% for predicting no change", "least_change_taken_as_resolved": "17%"}}}, "atoms_in_the_cell": {"O": 68, "Ta": 20, "Te": 9}, "density_g_per_cm3": 7.142, "youngs_modulus_gpa": 81.698, "mean_coordination": 5.276, "mean_bond_length_angstrom": 1.963, "formation_energy_ev_per_atom": -2.494, "static_dielectric_constant": 21.291, "refractive_index": 2.156, "tauc_gap_ev": 4.239, "bulk_modulus_gpa": 58.711, "shear_modulus_gpa": 32.213, "electronic_dielectric_constant": 4.433, "hse06_gap_between_levels_at_gamma_ev": 4.2, "failures": [], "structure_from_the_learned_potential": {"cubic_cell_side_angstrom": 11.048, "positions_angstrom": {"O": [[3.722, 6.365, 2.98], [7.506, 5.999, 8.9], [4.933, 1.451, 5.484], [2.857, 7.42, 5.086], [8.17, 7.534, 6.561], [0.446, 1.914, 3.626], [10.511, 4.431, 10.317], [0.279, 1.947, 10.559], [1.542, 9.336, 3.782], [5.984, 9.114, 1.241], [10.118, 8.026, 4.754], [2.119, 3.811, 10.566], [10.026, 7.019, 9.726], [1.649, 8.488, 9.975], [7.95, 4.635, 0.638], [7.568, 8.676, 3.807], [8.79, 4.055, 8.86], [3.3, 6.149, 0.29], [1.944, 0.021, 10.226], [1.394, 6.05, 9.445], [5.207, 0.594, 2.853], [1.2, 6.78, 3.013], [2.267, 1.823, 1.255], [2.435, 2.187, 8.345], [8.823, 4.904, 6.448], [7.623, 2.277, 6.876], [8.283, 2.259, 10.594], [6.883, 10.834, 4.827], [4.26, 1.492, 10.352], [7.707, 10.816, 2.115], [9.811, 10.606, 3.867], [5.067, 7.295, 9.569], [0.165, 3.864, 1.665], [7.219, 8.633, 9.269], [5.656, 4.468, 3.114], [9.599, 1.5, 1.58], [2.751, 8.829, 1.332], [0.399, 10.969, 1.977], [10.923, 6.709, 7.204], [7.024, 0.128, 9.993], [6.315, 3.354, 8.868], [9.243, 5.923, 3.787], [10.073, 9.219, 8.485], [2.685, 0.633, 3.935], [6.046, 5.769, 7.06], [1.293, 8.889, 7.191], [6.032, 2.544, 0.663], [9.835, 8.679, 2.08], [4.018, 5.026, 5.309], [3.417, 9.724, 8.385], [0.455, 5.401, 5.103], [6.531, 3.92, 5.557], [3.057, 10.278, 6.05], [11.037, 2.93, 7.8], [3.922, 4.59, 8.776], [5.493, 0.995, 8.079], [5.313, 8.323, 6.753], [4.568, 9.051, 3.548], [9.328, 10.198, 10.886], [7.593, 10.495, 7.365], [5.696, 6.332, 1.114], [10.159, 6.167, 1.092], [2.977, 7.045, 7.758], [2.104, 3.521, 5.73], [7.996, 7.153, 0.221], [2.46, 4.175, 3.057], [9.427, 0.883, 8.686], [0.467, 0.103, 5.863]], "Ta": [[2.896, 8.257, 3.031], [2.288, 5.312, 4.426], [0.828, 0.04, 3.997], [3.414, 8.422, 6.596], [10.362, 7.017, 2.733], [9.886, 6.203, 5.681], [3.413, 6.143, 9.419], [7.271, 4.23, 7.463], [6.759, 7.476, 7.745], [9.519, 10.532, 1.647], [6.231, 10.014, 3.086], [9.974, 2.547, 9.34], [6.096, 1.734, 9.851], [6.513, 0.85, 6.546], [6.302, 7.759, 0.027], [8.868, 5.634, 10.297], [8.556, 10.253, 9.068], [0.418, 2.041, 1.765], [2.443, 1.932, 10.386], [0.343, 7.756, 8.683]], "Te": [[7.793, 2.873, 1.31], [8.779, 9.465, 5.074], [3.134, 9.601, 10.32], [0.926, 5.162, 0.332], [1.741, 3.787, 7.549], [5.789, 5.459, 4.789], [1.707, 10.764, 7.326], [4.358, 5.068, 1.657], [4.129, 1.823, 3.831]]}}, "structure_relaxed_by_dft": {"cubic_cell_side_angstrom": 11.083, "positions_angstrom": {"O": [[3.728, 6.359, 2.983], [7.539, 6.039, 8.924], [4.923, 1.494, 5.465], [2.883, 7.43, 5.092], [8.2, 7.567, 6.567], [0.502, 1.901, 3.673], [10.548, 4.458, 10.346], [0.278, 1.941, 10.609], [1.564, 9.33, 3.791], [6.027, 9.158, 1.237], [10.159, 8.049, 4.772], [2.094, 3.828, 10.652], [10.087, 7.035, 9.797], [1.713, 8.481, 10.002], [7.905, 4.637, 0.579], [7.622, 8.723, 3.843], [8.81, 4.077, 8.882], [3.313, 6.151, 0.31], [1.884, 0.001, 10.238], [1.404, 6.069, 9.461], [5.223, 0.575, 2.833], [1.194, 6.785, 3.022], [2.267, 1.814, 1.274], [2.44, 2.256, 8.417], [8.833, 4.927, 6.484], [7.607, 2.292, 6.899], [8.548, 2.283, 10.707], [6.871, 10.891, 4.833], [4.173, 1.387, 10.391], [7.748, 10.828, 2.141], [9.88, 10.596, 3.867], [5.079, 7.354, 9.621], [0.166, 3.871, 1.648], [7.25, 8.69, 9.301], [5.661, 4.5, 3.141], [9.646, 1.478, 1.703], [2.785, 8.836, 1.336], [0.437, 10.993, 1.993], [10.923, 6.767, 7.247], [7.057, 0.239, 9.964], [6.317, 3.353, 8.909], [9.275, 5.943, 3.829], [10.105, 9.256, 8.539], [2.727, 0.578, 3.942], [6.066, 5.813, 7.108], [1.312, 8.921, 7.232], [6.116, 2.508, 0.554], [9.893, 8.695, 2.063], [4.029, 5.047, 5.329], [3.426, 9.773, 8.417], [0.466, 5.418, 5.162], [6.527, 3.97, 5.607], [3.071, 10.299, 6.065], [0.03, 2.994, 7.836], [3.958, 4.628, 8.868], [5.416, 0.981, 8.022], [5.343, 8.367, 6.768], [4.61, 9.046, 3.54], [9.312, 10.285, 10.922], [7.592, 10.567, 7.398], [5.71, 6.39, 1.133], [10.134, 6.138, 1.13], [3.031, 7.065, 7.771], [2.105, 3.518, 5.744], [8.026, 7.177, 0.216], [2.435, 4.191, 3.06], [9.493, 0.903, 8.675], [0.472, 0.036, 5.876]], "Ta": [[2.926, 8.251, 3.033], [2.291, 5.306, 4.444], [0.854, 11.079, 4.0], [3.438, 8.438, 6.602], [10.389, 7.028, 2.741], [9.912, 6.21, 5.711], [3.414, 6.188, 9.467], [7.28, 4.257, 7.505], [6.788, 7.521, 7.769], [9.563, 10.562, 1.663], [6.265, 10.037, 3.101], [10.002, 2.576, 9.376], [5.936, 1.701, 9.779], [6.519, 0.855, 6.513], [6.337, 7.809, 0.01], [8.889, 5.656, 10.335], [8.592, 10.333, 9.087], [0.42, 2.045, 1.82], [2.349, 1.932, 10.431], [0.338, 7.793, 8.729]], "Te": [[7.821, 2.875, 1.264], [8.859, 9.47, 5.096], [3.131, 9.672, 10.336], [0.909, 5.175, 0.337], [1.754, 3.822, 7.559], [5.789, 5.485, 4.804], [1.725, 10.79, 7.325], [4.401, 5.114, 1.644], [4.135, 1.792, 3.801]]}}, "run_times": ["melt and quench on the learned potential PET-MAD-S 1.6 (with VASP's single points, to correct its pressure), 6 runs (97 atoms): 7,000 to 22,588 s each on 4 vCPUs (AMD EPYC).", "r²SCAN+rVV10 relaxation in VASP, 6 runs (97 atoms): 528 to 1,998 s each on 16 vCPUs (AMD EPYC).", "r²SCAN response to a field in VASP, 4 runs (97 atoms): 1,382 to 2,610 s each on 16 vCPUs (AMD EPYC, Intel Xeon).", "r²SCAN response to a field in VASP (again, by damped steps, as the Born charges had missed their sum rule), 2 runs (97 atoms): 1,806 to 1,958 s each on 16 vCPUs (Intel Xeon).", "r²SCAN+rVV10 force constants in VASP, 4 runs (97 atoms): 518 to 1,129 s each on 16 vCPUs (AMD EPYC, Intel Xeon).", "r²SCAN+rVV10 elastic constants in VASP, 6 runs (97 atoms): 889 to 2,196 s each on 16 vCPUs (AMD EPYC, Intel Xeon).", "HSE06 levels in VASP, 4 runs (97 atoms): 217 to 368 s each on 16 vCPUs (AMD EPYC).", "r²SCAN optical spectrum in VASP, 4 runs (97 atoms): 460 to 951 s each on 16 vCPUs (AMD EPYC, Intel Xeon)."]}